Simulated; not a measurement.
{"formula": "Pd5Zn3", "space_group": "Cmmm", "property": "relaxed structure and formation energy", "method": {"name": "r²SCAN", "program": "dft", "known_error": "On alloys and other crystals with few anions or none in our tests, it missed measured formation enthalpies by 0.05 eV per atom and volumes by 1.5% on average. Its competing phases and elements may have used any of our builds. Put on one zero, their energies agreed within 0.13 meV per atom in nine of ten, but about one magnetic run in fifty ended in another state."}, "notes": ["A learned potential took the relaxation's first steps, and DFT finished it. No distortion of lower symmetry was looked for, except any that an order of spins or orbitals brings, so the crystal may be unstable against one.", "The hull is built from a list of measured and predicted phases of these elements, in the same method. Most of those were relaxed by a learned potential and then loosely by DFT, which in a few left the potential's cell as it was.", "In our tests the cohesive energies of 22 transition metals missed by 0.4 eV per atom on average, and a compound carries its elements' errors in proportion.", "The states at the Fermi level are averaged over about 0.1 eV.", "A label such as Pd1 counts that element's sites, in the structure's order.", "The formation energy is relative to fcc Pd (ferromagnetic in r²SCAN, unlike the real metal; the moments lower that metal by about 10 meV per Pd atom) and hcp Zn."], "values": {"formation_energy_eV_per_atom": -0.495, "energy_above_hull_meV_per_atom": 17, "cohesive_energy_eV_per_atom": 3.61, "band_gap_eV": 0.0, "states_at_fermi_level_per_eV_per_atom": 0.28, "unenhanced_sommerfeld_coefficient_mJ_per_K2_per_mol_of_atoms": 0.67, "density_g_per_cm3": 10.6, "volume_Å3_per_atom": 14.26, "magnetic_order": "none", "dimensions_of_bonding": 3, "is_polar": false, "nearest_neighbours_Å": {"Pd–Zn": 2.53, "Pd–Pd": 2.67}, "neighbours": {"Pd1": "8 Pd (4 at 2.67 and 4 at 2.78 Å) and 4 Zn at 2.76 Å [cuboctahedron]", "Pd2": "6 Zn (4 at 2.66 and 2 at 2.67 Å) and 6 Pd (2 at 2.67 and 4 at 2.90 Å) [cuboctahedron]", "Pd3": "6 Zn (2 at 2.53, 2 at 2.66 and 2 at 2.71 Å) and 7 Pd (2 at 2.78, 4 at 2.90 and 1 at 3.01 Å)", "Zn1": "8 Pd (4 at 2.53 and 4 at 2.67 Å) and 4 Zn at 3.04 Å", "Zn2": "10 Pd (6 at 2.66, 2 at 2.71 and 2 at 2.76 Å) and 2 Zn at 3.04 Å"}, "lowest_mixture_of_other_formulas": [{"formula": "Pd2Zn", "space_group": "Pnma", "share_of_atoms": 0.75, "formation_energy_eV_per_atom": -0.48, "structure_is_from": "the Materials Project"}, {"formula": "PdZn", "space_group": "P4/mmm", "share_of_atoms": 0.25, "formation_energy_eV_per_atom": -0.596, "structure_is_from": "the Materials Project"}], "energy_above_that_mixture_meV_per_atom": 14}, "structure": {"cell": {"a": 6.804, "b": 8.23, "c": 4.074}, "sites": [["Pd", "2a", 0, 0, 0], ["Pd", "4e", 0.25, 0.25, 0], ["Pd", "4h", 0.2789, 0, 0.5], ["Zn", "2b", 0.5, 0, 0], ["Zn", "4j", 0, 0.2263, 0.5]], "relaxed_in": "r²SCAN", "before_relaxation": {"source": "a calculated one from the Alexandria database", "space_group": "Cmmm", "cell": {"a": 6.858, "b": 8.33, "c": 4.133}, "sites": [["Pd", "2a", 0, 0, 0], ["Pd", "4e", 0.25, 0.25, 0], ["Pd", "4h", 0.2784, 0, 0.5], ["Zn", "2b", 0.5, 0, 0], ["Zn", "4j", 0, 0.2261, 0.5]]}}, "notes_on_the_results": {"notes": ["The crystal lies 17 meV per atom above another structure of this formula, one built by analogy with a form of Mg₃Pd₅, in space group Pbam. That structure has a formation energy of −0.512 eV per atom and 14.3 Å³ per atom, and is listed with 16 atoms in its primitive cell. On its own mesh of k-points, that structure's gap is zero in r²SCAN.", "No lower state came from starting with parallel spins.", "Its electrons could fill whole bands, but these overlap the next by at least 1.77 eV."]}, "run_times": {"relaxation_and_ground_state": ["The learned potential PET-MAD, first guess at the structure, which DFT may not use (8 atoms): 11 s on 4 vCPUs (AMD EPYC).", "r²SCAN single point, 5 runs (8 atoms): from 13 s (288 k-points, light settings) to 30 s (720 k-points) on 4 vCPUs (Intel Xeon), summing to 1.8 min.", "r²SCAN relaxation, 2 runs (8 atoms): 14 s (720 k-points, 5 steps) and 17 s (336 k-points, 7 steps) on 16 vCPUs (Intel Xeon).", "r²SCAN single point with band energies (8 atoms, 384 k-points, bands at 317 k-points): 15 s on 16 vCPUs (Intel Xeon).", "Together these used 20 vCPU-minutes."]}}